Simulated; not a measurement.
{"formula": "CaY3Se4", "space_group": "Cmmm", "property": "orbital make-up of the electronic states", "method": {"name": "r²SCAN, with Löwdin's projections of the states", "program": "our DFT code", "known_error": "In our tests on 61 crystals, our DFT code and VASP agreed within 0.05 eV on a centre and 1 point on a share nine times in ten, but another choice of orbitals often changes a share by 10 to 60% of itself, and typically moves a centre by 0.1 eV, or by 0.3 for an early metal's d and 0.7 for a metal's p."}, "notes": ["Our DFT code projects the states on free atoms' orbitals, made orthogonal by Löwdin's method, and our own script averages over energy, so counts and shares are approximate.", "A shell's centre is the mean energy of the middle 80% of its filled states, over all its element's atoms, and its marks are the means around their 10% and 90% points. Its count includes its share of the bonds, so a formally empty shell has one too.", "Energies are from the Fermi level, and states are counted down to −17 eV. A shell may have gaps between its marks, so its centre is a mean and needn't be a level. Weight in a distant band can pull a mark far out, and the centre too.", "Densities of states are of both spins, and are converged to about 5%, except beside narrow peaks and in dips. Those at the Fermi level are averaged over about 0.1 eV, so beside a steep edge they take in its tail.", "The rest of the states lies in shells that aren't named, such as most elements' outer s, or in no orbital, as between the atoms. Most metals' empty p shells aren't projected on, so their neighbours' counts and shares take in part of that weight.", "The empty d shell of Ca is projected on for the shares, and not for the counts.", "The d shells of Ca and Y are wide enough to take in part of the neighbours' states, so their weight in the filled states and at the Fermi level can be too high.", "These states are calculated without spin–orbit coupling, which would split Se 4p."], "structure": {"cell": {"a": 8.212, "b": 11.574, "c": 4.082}, "sites": [["Ca", "2a", 0, 0, 0], ["Y", "2b", 0.5, 0, 0], ["Y", "4f", 0.25, 0.25, 0.5], ["Se", "4h", 0.2512, 0, 0.5], ["Se", "4i", 0, 0.2501, 0]], "relaxed_in": "r²SCAN", "starting_structure": "a calculated one from the Alexandria database"}, "values": {"filled_shells": {"Y 4d": {"electrons_per_atom": 2.2, "centre_eV": null, "lower_mark_eV": null, "upper_mark_eV": -0.3}, "Se 4p": {"electrons_per_atom": 4.8, "centre_eV": -5.13, "lower_mark_eV": -6.3, "upper_mark_eV": -4.2}}, "states_at_the_fermi_level_per_eV_per_atom": 0.43, "mean_states_per_eV_per_atom_in_ranges_from_the_fermi_level": {"−1.5 to 0 eV": 0.24, "−0.3 to 0 eV": 0.35, "0 to 0.3 eV": 0.46, "0 to 1.5 eV": 0.65}, "shares_at_the_fermi_level_percent": {"Y 4d": 77, "Se 4p": 8, "Ca 3d": 8, "the rest": 7}, "states_at_the_fermi_level_per_eV_per_atom_of_its_element": {"Ca 3d": 0.26, "Y 4d": 0.88, "Se 4p": 0.068}}, "ground_state": {"method": "r²SCAN", "program": "our DFT code", "energy_above_hull_meV_per_atom": 14, "magnetic_order": "none"}, "notes_on_the_results": {"notes": ["Part of Y 4d lies far down, among the s bands, which pull its lower mark down to −11.0 eV, and can pull its centre too, which comes out at −3.83 eV, so neither is given as a value.", "Within 1.5 eV of the Fermi level the density of states, per eV and atom and averaged over about 0.1 eV, is highest (0.90) at +1.40 eV. Within 1.5 eV of the Fermi level it is lowest (0.089) at the lower end of that range."]}, "run_times": {"this_property": ["Our DFT code, r²SCAN single point with density of states, 2 runs (8 atoms, 324 k-points, 1,600-point k-mesh for the density of states): 23 to 25 s each on 16 vCPUs (AMD EPYC).", "Of these, the runs added for the analysis of the shells (methods run: r²SCAN) used 6.7 vCPU-minutes.", "Of these, the runs added for the analysis of the Fermi level (methods run: r²SCAN) used 6.1 vCPU-minutes.", "A calculation may also rest on runs that weren't added for it."]}}